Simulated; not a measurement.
{"formula": "K2Mo2O7", "space_group": "P-1", "property": "dielectric response", "method": {"name": "r²SCAN perturbation theory, at 0 K", "program": "dft", "known_error": "In our tests against measurements, in r²SCAN, electronic permittivities under 5, in transition metals' compounds, were typically 10% off (4 crystals), and static ones under 20 were 4% off (85, mostly measured at room temperature)."}, "notes": ["The indices and the reflectance, at normal incidence, hold well below the gap and above the vibrations, and the polarisability is by Clausius and Mossotti's relation. A single permittivity is a mean over directions, and the single index and the reflectance follow from the mean electronic permittivity. The principal indices are listed lowest first, and the birefringence is their spread.", "Tensors have x along a and y in the plane of a and b, and a Born tensor is that of the atom at its site's listed position, with a row for each direction of the field. An element's sites are numbered in the structure's order.", "The listed frequencies are harmonic, at Γ and transverse, with each degenerate set given once. Stability away from Γ wasn't calculated.", "The remaining notes are on the crystal's structure and ground state.", "In a wide-gap oxide of Ti, V, Nb, Ta, Mo or W, the gap in r²SCAN is typically 0 to 15% below the measured edge of absorption, by our tests."], "values": {"static_permittivity": 10.4, "electronic_permittivity": 3.14, "ionic_permittivity": 7.29, "refractive_index": 1.77, "principal_refractive_indices": [1.654, 1.786, 1.873], "birefringence": 0.219, "reflectance_below_the_gap": 0.078, "electronic_polarisability_Å3_per_formula_unit": 17.5, "static_permittivity_tensor": [[7.84, 2.91, -0.93], [2.91, 13.6, -0.23], [-0.93, -0.23, 9.89]], "electronic_permittivity_tensor": [[2.92, 0.12, -0.26], [0.12, 3.41, -0.1], [-0.26, -0.1, 3.1]], "born_charges_e": [{"site": "K1", "mean": 1.29, "tensor": [[1.5, 0, 0.24], [0.05, 1.16, -0.08], [0.19, 0.02, 1.2]]}, {"site": "K2", "mean": 1.36, "tensor": [[1.29, 0.02, -0.01], [0, 1.29, 0.13], [0.03, -0.09, 1.48]]}, {"site": "Mo1", "mean": 4.1, "tensor": [[3.42, -0.35, -0.88], [0.04, 4.47, 0.28], [-0.76, -0.24, 4.41]]}, {"site": "Mo2", "mean": 4.94, "tensor": [[3.9, 1.06, -1.06], [0.65, 6.47, -0.79], [-1.16, -0.14, 4.45]]}, {"site": "O1", "mean": -1.52, "tensor": [[-2.59, 0.13, 0.53], [-0.01, -0.82, -0.1], [0.91, -0.29, -1.16]]}, {"site": "O2", "mean": -1.44, "tensor": [[-1.26, 0.53, 0.75], [0.46, -1.38, -0.62], [0.75, -0.62, -1.67]]}, {"site": "O3", "mean": -1.53, "tensor": [[-1.64, -0.93, -0.54], [-0.84, -1.98, -0.44], [-0.27, -0.24, -0.97]]}, {"site": "O4", "mean": -1.46, "tensor": [[-1.13, 0.54, -0.53], [0.57, -1.24, 0.62], [-0.86, 0.73, -2.01]]}, {"site": "O5", "mean": -2.1, "tensor": [[-0.88, -0.65, 0.33], [-0.39, -3.66, 1.34], [0.17, 1.38, -1.76]]}, {"site": "O6", "mean": -1.72, "tensor": [[-0.94, 0.53, 0.74], [0.59, -1.84, -1.44], [0.65, -1.21, -2.39]]}, {"site": "O7", "mean": -1.91, "tensor": [[-1.66, -0.87, 0.41], [-1.11, -2.48, 1.1], [0.35, 0.71, -1.58]]}], "infrared_active_frequencies_cm-1": [73, 81, 86, 103, 106, 118, 128, 133, 152, 167, 196, 205, 221, 232, 239, 319, 323, 334, 355, 374, 397, 410, 481, 669, 792, 833, 873, 884, 921, 945], "permittivity_that_each_adds": [0.69, 1.13, 0.41, 1.14, 0.43, 0.15, 0.05, 0.15, 0.12, 0.8, 0.26, 0.32, 0.05, 0.02, 0.22, 0.08, 0.09, 0.01, 0.1, 0.05, 0.04, 0.0, 0.1, 0.49, 0.01, 0.23, 0.08, 0.06, 0.01, 0.01], "other_optical_frequencies_cm-1": [46, 74, 76, 84, 103, 106, 112, 130, 133, 144, 152, 177, 184, 196, 204, 227, 242, 292, 317, 337, 351, 367, 378, 408, 438, 467, 714, 732, 855, 867, 882, 926, 949], "highest_polar_longitudinal_frequency_cm-1": 957}, "measured": ["Measured: static permittivity 7.5 (triclinic, ceramic, microwave frequency, sintered at 460 °C).", "Measured: static permittivity 7.5 (triclinic, ceramic, at microwave frequency)."], "structure": {"cell": {"a": 6.979, "b": 7.244, "c": 7.56, "alpha": 82.08, "beta": 68.34, "gamma": 85.66}, "sites": [["K", "2i", 0.1943, 0.3374, 0.3445], ["K", "2i", 0.2612, 0.8805, 0.0641], ["Mo", "2i", 0.2531, 0.4121, 0.8074], ["Mo", "2i", 0.3269, 0.8497, 0.5535], ["O", "2i", 0.0109, 0.5901, 0.1492], ["O", "2i", 0.1183, 0.9608, 0.7107], ["O", "2i", 0.2136, 0.708, 0.4531], ["O", "2i", 0.3232, 0.2703, 0.9814], ["O", "2i", 0.3511, 0.6494, 0.7665], ["O", "2i", 0.3789, 0.3142, 0.593], ["O", "2i", 0.4431, 0.0312, 0.3579]], "relaxed_in": "r²SCAN", "starting_structure": "a measured one from the Crystallography Open Database"}, "ground_state": {"method": "r²SCAN", "program": "dft", "energy_above_hull_meV_per_atom": 0, "magnetic_order": "none"}, "notes_on_the_results": {"notes": ["Of the 7.29 that the ions add to the mean permittivity, 1.14 comes from the vibration at 103 cm⁻¹ (kinetic energy 57% K, 32% O and 11% Mo), 1.13 from that at 81 cm⁻¹ (49% K, 32% O and 19% Mo) and 0.80 from that at 167 cm⁻¹ (75% O and 15% Mo). The lowest vibration that adds 0.1 or more is at 73 cm⁻¹ (57% K, 28% O and 14% Mo), and adds 0.69. The polar vibrations' mean frequency, weighted by what each adds and taken over inverse squares, is 112 cm⁻¹.", "The lowest optical vibration's kinetic energy is 41% K, 38% O and 22% Mo, and the highest one's 91% O.", "The structure's symmetry forbids piezoelectricity."]}, "run_times": {"this_property": ["r²SCAN DFPT Γ-point phonons, permittivity and Born charges with their ground state (22 atoms, 36 k-points, further k-points of its own for the field's response): 40 s on 16 vCPUs (AMD EPYC)."]}}